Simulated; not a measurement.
{"formula": "AgAsO3", "space_group": "C2/m", "property": "dielectric response", "method": {"name": "r²SCAN perturbation theory, at 0 K", "program": "dft", "known_error": "In our tests against measurements, in r²SCAN, electronic permittivities under 5, in transition metals' compounds, were typically 10% off (4 crystals), and static ones under 20 were 4% off (85, mostly measured at room temperature)."}, "notes": ["In our tests on crystals that have gaps under 1.5 eV and no Pb or Bi, the electronic permittivity was up to 40% off.", "The indices and the reflectance, at normal incidence, hold well below the gap and above the vibrations, and the polarisability is by Clausius and Mossotti's relation. A single permittivity is a mean over directions, and the single index and the reflectance follow from the mean electronic permittivity. The principal indices are listed lowest first, and the birefringence is their spread.", "Tensors have x along a and y in the plane of a and b, and a Born tensor is that of the atom at its site's listed position, with a row for each direction of the field. An element's sites are numbered in the structure's order.", "The listed frequencies are harmonic, at Γ and transverse, with each degenerate set given once. Stability away from Γ wasn't calculated.", "The remaining notes are on the crystal's structure and ground state.", "r²SCAN puts Cu's and Ag's filled d levels too high, so such a compound's gap is typically 0.8 to 1.5 eV too narrow, and can close."], "caution": "Some of these results are doubtful; see the notes after them.", "structure": {"cell": {"a": 4.998, "b": 8.443, "c": 6.243, "beta": 112.3}, "sites": [["Ag", "4i", 0.2101, 0, 0.4165], ["As", "4g", 0, 0.3299, 0], ["O", "4i", 0.3041, 0, 0.8196], ["O", "8j", 0.2218, 0.3085, 0.8219]], "relaxed_in": "r²SCAN", "starting_structure": "a calculated one from the Open Quantum Materials Database"}, "values": {"static_permittivity": 10.7, "electronic_permittivity": 4.39, "ionic_permittivity": 6.3, "refractive_index": 2.09, "principal_refractive_indices": [2.054, 2.086, 2.144], "birefringence": 0.09, "reflectance_below_the_gap": 0.125, "electronic_polarisability_Å3_per_formula_unit": 7.72, "static_permittivity_tensor": [[12.3, 0, 1.32], [0, 10.8, 0], [1.32, 0, 9.0]], "electronic_permittivity_tensor": [[4.57, 0, 0.07], [0, 4.22, 0], [0.07, 0, 4.38]], "born_charges_e": [{"site": "Ag", "mean": 1.39, "tensor": [[1.13, 0, 0.04], [0, 1.22, 0], [-0.07, 0, 1.82]]}, {"site": "As", "mean": 4.36, "tensor": [[4.97, 0, -0.04], [0, 4.87, 0], [0.13, 0, 3.23]]}, {"site": "O1", "mean": -1.99, "tensor": [[-1.52, 0, -0.27], [0, -2.42, 0], [-0.42, 0, -2.02]]}, {"site": "O2", "mean": -1.88, "tensor": [[-2.29, 0.45, 0.13], [0.4, -1.84, 0.39], [0.18, 0.32, -1.52]]}], "infrared_active_frequencies_cm-1": [79, 106, 138, 333, 339, 361, 480, 508, 565, 570, 649, 677], "permittivity_that_each_adds": [1.06, 0.52, 0.87, 0.01, 0.88, 0.94, 0.72, 0.79, 0.15, 0.0, 0.37, 0.0], "other_optical_frequencies_cm-1": [54, 110, 186, 203, 238, 268, 349, 389, 392, 484, 491, 621, 712, 741, 742], "highest_polar_longitudinal_frequency_cm-1": 735}, "ground_state": {"method": "r²SCAN", "program": "dft", "energy_above_hull_meV_per_atom": 7, "magnetic_order": "none"}, "notes_on_the_results": {"notes": ["The k-mesh may be coarse for the vibrations. It wasn't refined further, since a small error in their forces would change the static permittivity by under 4%.", "The least direct gap is only 0.87 eV in r²SCAN, whose gaps are usually too narrow, so the electronic permittivity and the figures that grow with it may be too large. In our tests r²SCAN's ε∞ was 7% above measurement in GaAs, but 29% in Cu₂O, whose band edge has d states.", "Of the 6.30 that the ions add to the mean permittivity, 1.06 comes from the vibration at 79 cm⁻¹ (kinetic energy 53% Ag, 28% As and 19% O), 0.94 from that at 361 cm⁻¹ (80% O and 20% As) and 0.88 from that at 339 cm⁻¹ (80% O and 20% As). The polar vibrations' mean frequency, weighted by what each adds and taken over inverse squares, is 149 cm⁻¹.", "The lowest optical vibration's kinetic energy is 99% Ag, and the highest one's 98% O.", "The structure's symmetry forbids piezoelectricity.", "The remaining notes are on the crystal's structure and ground state.", "The crystal lies 7 meV per atom above another structure of this formula, one from the Materials Project in space group R-3."]}, "run_times": {"this_property": ["r²SCAN DFPT Γ-point phonons, permittivity and Born charges with their ground state (10 atoms, 192 k-points, 648-point k-mesh for the density and further k-points of its own for the field's response): 90 s on 16 vCPUs (AMD EPYC)."]}}